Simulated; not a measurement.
{"formula": "Mg2MnNbN4", "space_group": "P2/m", "property": "magnetocrystalline anisotropy and orbital moments", "method": {"name": "r²SCAN with spin–orbit coupling, in the projected form, by second variation, summed by tetrahedra", "program": "dft", "known_error": "On 20 ferromagnetic metals in our tests, given their measured structures and orders, it had the measured easy direction for 16 and the anisotropy constant within a factor of two for 10, but another order can reverse its sign. r²SCAN has no unique form for spins that can tilt. On 60 random magnets with small cells, in the DFT code but with smearing, older PAW data and coarser k-meshes, the spin–orbit part in its multicollinear form, which we trust less, differed from the projected form's by a median of 21%, and had the other sign for 6. In the projected form, second variation came within 10% of self-consistent runs for 56 of the 58 of those that had both."}, "notes": ["The anisotropy field is 2K/M, the magnetic hardness is √(K/μ₀M²), and the bound on the energy product is for a coercivity as large as that field.", "The anisotropy is for 0 K, and includes the dipolar energy. We haven't tested the orbital moments against measurements.", "The remaining notes are on the crystal's structure and ground state.", "r²SCAN can give a metal moments that are too large, or that the real one lacks, and can choose the wrong order."], "caution": "The crystal's structure or ground state is in some doubt; see the notes after the results.", "values": {"anisotropy_constant_MJ_per_m3": 0.043, "anisotropy_energy_meV_per_magnetic_atom": 0.022, "easy_axis": "b", "hard_axis": "[−0.70 0 1]", "direction_is_clear_of_the_k_point_error": true, "anisotropy_field_T": 0.2, "magnetic_hardness_parameter": 0.44, "bound_on_the_energy_product_kJ_per_m3": 54, "spin_magnetisation_T": 0.53, "orbital_moments_μB": {"spins along b": {"Mn": -0.011, "Nb": -0.002}, "spins along [1 0 0.81]": {"Mn": -0.011, "Nb": -0.003}}}, "structure": {"cell": {"a": 5.2, "b": 3.087, "c": 5.283, "beta": 107.89}, "sites": [["Mg", "1a", 0, 0, 0], ["Mg", "1e", 0.5, 0.5, 0], ["Mn", "1f", 0, 0.5, 0.5], ["Nb", "1g", 0.5, 0, 0.5], ["N", "2m", 0.2506, 0, 0.7383], ["N", "2n", 0.2495, 0.5, 0.2703]], "relaxed_in": "r²SCAN", "starting_structure": "a calculated one from the Alexandria database"}, "ground_state": {"method": "r²SCAN", "program": "dft", "energy_above_hull_meV_per_atom": 69, "magnetic_order": "ferromagnetic", "kind_of_order_is_decided_in_this_method": false}, "notes_on_the_results": {"notes": ["Spin–orbit coupling is added to the collinear state by second variation. In r²SCAN the spin moments within atomic spheres are Mn 3.17, Nb 0.06 μB.", "The easiest direction is b. Spins along [1 0 0.81] cost 0.022 meV per magnetic atom more, and along [−0.70 0 1], the hardest, 0.494. The barrier between the first two is K = 0.043 MJ/m³, to within about 0.006 from the k-points and how they are summed.", "In meV per magnetic atom, the energy along [1 0 0.81] less that along b is made of −0.034 from spin–orbit coupling in second variation with smearing, +0.001 from removing the smearing and +0.055 from the dipolar fields between the atoms (without a sample's shape). Half the change in each element's spin–orbit energy is Mg +0.000, Mn −0.014, Nb −0.018, N +0.000. That splits what two elements cause together equally between them, and would add up to the first part if second order were exact.", "Orbital moments are means over a site's atoms, projected on orthogonalised (Löwdin) atomic orbitals, in second variation, and positive where parallel to the atom's spin.", "The dipolar part is summed over the spin density of the run without spin–orbit coupling. It leaves out each atom's field on itself, taking an atom to be all the points that lie nearest to it. With touching spheres as the atoms, it would be +0.054 meV per magnetic atom, in place of +0.055.", "In its projected form, r²SCAN sees the spin density only along the direction that is being tested, so a tilt of the spins away from that direction has no exchange field.", "The finest k-mesh has 3,456 points. The directions' energies are summed on it by tetrahedra, which have no smearing but converge more slowly with the k-mesh. The density, the spin and orbital moments and the elements' shares have a Gaussian smearing of 0.1 eV. The PAW data and the cutoff, of 561 eV, are the defaults of the DFT code.", "The remaining notes are on the crystal's structure and ground state.", "The magnetic order is undecided, since the lowest states are too close to rank with confidence.", "Without a U, r²SCAN may turn an insulating nitride with moments into a metal: in our tests HSE06 opened a gap of over 0.3 eV in 12 of 40 such metals."]}, "run_times": {"this_property": ["r²SCAN single point (8 atoms, 432 k-points, spin-polarised): 39 s on 4 vCPUs (Intel Xeon).", "NumPy and SciPy, dipolar sum over the spin density: 4 s on 4 vCPUs (Intel Xeon).", "r²SCAN single point with force-theorem magnetic anisotropy, continued from the converged state (8 atoms, 432 k-points, 3,456-point k-mesh for the non-self-consistent bands, spin-polarised): 6.3 min on 4 vCPUs (Intel Xeon).", "Together these used 28 vCPU-minutes."]}}